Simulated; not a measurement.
{"formula": "Sb11S18", "space_group": "P1", "property": "electric field gradients and quadrupole couplings", "method": {"name": "r²SCAN+rVV10", "program": "dft", "known_error": "In our tests on 74 crystals, 83 quadrupole couplings of various elements lay typically 10% from the measured ones, and within 25% four times in five, though small ones can be far off."}, "notes": ["The gradients are for atoms at rest. Vzz is the tensor's principal value of largest size. A coupling is the size of eQVzz/h, for the isotope's tabulated quadrupole moment Q (Stone, IAEA, INDC(NDS)-0833, 2021). A site's number counts its element's sites in the structure's order.", "Spin–orbit coupling is left out, which can move the gradients at and beside Sb. In our tests it moved some heavy elements' by next to nothing, and Bi's in Bi₂Se₃ by over half."], "caution": "Some of these results are doubtful; see the notes after them.", "structure": {"cell": {"a": 6.641, "b": 7.937, "c": 15.175, "alpha": 75.84, "beta": 80.99, "gamma": 72.31}, "sites": [["Sb", "1a", 0, 0, 0], ["Sb", "1a", -0.0117, 0.7154, 0.2305], ["Sb", "1a", 0.0585, 0.1747, 0.1994], ["Sb", "1a", 0.1791, 0.3671, 0.6889], ["Sb", "1a", 0.1861, 0.8898, 0.6675], ["Sb", "1a", 0.3723, 0.2019, 0.4107], ["Sb", "1a", 0.6087, 0.9483, 0.8194], ["Sb", "1a", 0.6215, 0.473, 0.8041], ["Sb", "1a", 0.7425, 0.7859, 0.5426], ["Sb", "1a", 0.7582, 0.3037, 0.5331], ["Sb", "1a", 0.9584, 0.5199, 0.9929], ["S", "1a", 0.1877, 0.8828, 0.2944], ["S", "1a", 0.2073, 0.6947, 0.0844], ["S", "1a", 0.244, 0.1711, 0.0534], ["S", "1a", 0.2981, 0.3174, 0.248], ["S", "1a", 0.3376, 0.2508, 0.8427], ["S", "1a", 0.3422, 0.7741, 0.8431], ["S", "1a", 0.4512, 0.0751, 0.6202], ["S", "1a", 0.446, 0.6193, 0.6076], ["S", "1a", 0.6408, 0.3778, 0.3777], ["S", "1a", 0.617, 0.9046, 0.3906], ["S", "1a", 0.6826, 0.8459, 0.9839], ["S", "1a", 0.6889, 0.3702, 0.9665], ["S", "1a", 0.7822, 0.031, 0.151], ["S", "1a", 0.7885, 0.4664, 0.1542], ["S", "1a", 0.9181, 0.6427, 0.7531], ["S", "1a", 0.9167, 0.1863, 0.7373], ["S", "1a", 1.0046, 0.5029, 0.4931], ["S", "1a", 1.0288, 1.012, 0.5072]], "relaxed_in": "r²SCAN+rVV10", "starting_structure": "a calculated one from the Alexandria database"}, "values": {"sites": {"Sb1": {"Vzz_1e21_V_per_m2": -18.5, "asymmetry": 0.31, "Vzz_axis": "at 42° to its shortest bond (to S)", "isotope": "121Sb", "quadrupole_coupling_size_MHz": 244, "highest_NQR_line_MHz": 71.7}, "Sb2": {"Vzz_1e21_V_per_m2": -24.3, "asymmetry": 0.23, "Vzz_axis": "at 36° to its shortest bond (to S)", "isotope": "121Sb", "quadrupole_coupling_size_MHz": 319, "highest_NQR_line_MHz": 94.7}, "Sb3": {"Vzz_1e21_V_per_m2": 10.8, "asymmetry": 0.6, "Vzz_axis": "at 82° to its shortest bond (to S)", "isotope": "121Sb", "quadrupole_coupling_size_MHz": 141, "highest_NQR_line_MHz": 39.9}, "Sb4": {"Vzz_1e21_V_per_m2": -10.5, "asymmetry": 0.01, "Vzz_axis": "at 28° to its shortest bond (to S)", "isotope": "121Sb", "quadrupole_coupling_size_MHz": 138, "highest_NQR_line_MHz": 41.4}, "Sb5": {"Vzz_1e21_V_per_m2": -7.75, "asymmetry": 0.49, "Vzz_axis": "at 39° to its shortest bond (to S)", "isotope": "121Sb", "quadrupole_coupling_size_MHz": 102, "highest_NQR_line_MHz": 29.3}, "Sb6": {"Vzz_1e21_V_per_m2": -15.0, "asymmetry": 0.05, "Vzz_axis": "at 54° to its shortest bond (to S)", "isotope": "121Sb", "quadrupole_coupling_size_MHz": 197, "highest_NQR_line_MHz": 59.1}, "Sb7": {"Vzz_1e21_V_per_m2": -14.8, "asymmetry": 0.33, "Vzz_axis": "at 48° to its shortest bond (to S)", "isotope": "121Sb", "quadrupole_coupling_size_MHz": 194, "highest_NQR_line_MHz": 57.0}, "Sb8": {"Vzz_1e21_V_per_m2": -15.7, "asymmetry": 0.06, "Vzz_axis": "at 12° to its shortest bond (to S)", "isotope": "121Sb", "quadrupole_coupling_size_MHz": 206, "highest_NQR_line_MHz": 61.9}, "Sb9": {"Vzz_1e21_V_per_m2": -15.0, "asymmetry": 0.27, "Vzz_axis": "at 15° to its shortest bond (to S)", "isotope": "121Sb", "quadrupole_coupling_size_MHz": 197, "highest_NQR_line_MHz": 58.2}, "Sb10": {"Vzz_1e21_V_per_m2": -16.5, "asymmetry": 0.28, "Vzz_axis": "at 47° to its shortest bond (to S)", "isotope": "121Sb", "quadrupole_coupling_size_MHz": 217, "highest_NQR_line_MHz": 64.1}, "Sb11": {"Vzz_1e21_V_per_m2": -17.9, "asymmetry": 0.09, "Vzz_axis": "at 30° to its shortest bond (to S)", "isotope": "121Sb", "quadrupole_coupling_size_MHz": 235, "highest_NQR_line_MHz": 70.4}, "S1": {"Vzz_1e21_V_per_m2": 18.9, "asymmetry": 0.86, "isotope": "33S", "quadrupole_coupling_size_MHz": 31.8, "highest_NQR_line_MHz": 17.7}, "S2": {"Vzz_1e21_V_per_m2": -10.6, "asymmetry": 0.78, "isotope": "33S", "quadrupole_coupling_size_MHz": 17.8, "highest_NQR_line_MHz": 9.74}, "S3": {"Vzz_1e21_V_per_m2": 13.2, "asymmetry": 0.26, "isotope": "33S", "quadrupole_coupling_size_MHz": 22.1, "highest_NQR_line_MHz": 11.2}, "S4": {"Vzz_1e21_V_per_m2": -13.8, "asymmetry": 0.67, "isotope": "33S", "quadrupole_coupling_size_MHz": 23.2, "highest_NQR_line_MHz": 12.4}, "S5": {"Vzz_1e21_V_per_m2": -5.91, "asymmetry": 0.86, "isotope": "33S", "quadrupole_coupling_size_MHz": 9.92, "highest_NQR_line_MHz": 5.54}, "S6": {"Vzz_1e21_V_per_m2": -7.58, "asymmetry": 0.81, "isotope": "33S", "quadrupole_coupling_size_MHz": 12.7, "highest_NQR_line_MHz": 7.02}, "S7": {"Vzz_1e21_V_per_m2": -9.49, "asymmetry": 0.49, "isotope": "33S", "quadrupole_coupling_size_MHz": 15.9, "highest_NQR_line_MHz": 8.27}, "S8": {"Vzz_1e21_V_per_m2": -11.7, "asymmetry": 0.09, "isotope": "33S", "quadrupole_coupling_size_MHz": 19.6, "highest_NQR_line_MHz": 9.79}, "S9": {"Vzz_1e21_V_per_m2": -15.0, "asymmetry": 0.28, "isotope": "33S", "quadrupole_coupling_size_MHz": 25.1, "highest_NQR_line_MHz": 12.7}, "S10": {"Vzz_1e21_V_per_m2": -16.3, "asymmetry": 0.33, "isotope": "33S", "quadrupole_coupling_size_MHz": 27.3, "highest_NQR_line_MHz": 13.9}, "S11": {"Vzz_1e21_V_per_m2": 8.0, "asymmetry": 0.77, "isotope": "33S", "quadrupole_coupling_size_MHz": 13.4, "highest_NQR_line_MHz": 7.35}, "S12": {"Vzz_1e21_V_per_m2": -10.2, "asymmetry": 0.8, "isotope": "33S", "quadrupole_coupling_size_MHz": 17.1, "highest_NQR_line_MHz": 9.4}, "S13": {"Vzz_1e21_V_per_m2": -7.88, "asymmetry": 0.24, "isotope": "33S", "quadrupole_coupling_size_MHz": 13.2, "highest_NQR_line_MHz": 6.67}, "S14": {"Vzz_1e21_V_per_m2": -18.2, "asymmetry": 0.7, "isotope": "33S", "quadrupole_coupling_size_MHz": 30.6, "highest_NQR_line_MHz": 16.5}, "S15": {"Vzz_1e21_V_per_m2": -10.9, "asymmetry": 0.02, "isotope": "33S", "quadrupole_coupling_size_MHz": 18.3, "highest_NQR_line_MHz": 9.17}, "S16": {"Vzz_1e21_V_per_m2": -11.7, "asymmetry": 0.4, "isotope": "33S", "quadrupole_coupling_size_MHz": 19.7, "highest_NQR_line_MHz": 10.1}, "S17": {"Vzz_1e21_V_per_m2": -11.2, "asymmetry": 0.47, "isotope": "33S", "quadrupole_coupling_size_MHz": 18.8, "highest_NQR_line_MHz": 9.74}, "S18": {"Vzz_1e21_V_per_m2": 4.83, "asymmetry": 0.41, "isotope": "33S", "quadrupole_coupling_size_MHz": 8.11, "highest_NQR_line_MHz": 4.17}}}, "ground_state": {"method": "r²SCAN+rVV10", "program": "dft", "energy_above_hull_meV_per_atom": 84, "magnetic_order": "none"}, "notes_on_the_results": {"notes": ["By Löwdin's projections, Sb1's p orbital along the axis of Vzz holds 0.89 electrons, and the two across it 0.74 each on average; Sb11's p orbital along the axis of Vzz holds 0.87 electrons, and the two across it 0.74 each on average; Sb2's p orbital along the axis of Vzz holds 0.94 electrons, and the two across it 0.72 each on average. These counts move charge from anions to cations, so they compare only between sites with like neighbours, and to about 0.03 electron. In our tests such counts followed large changes of a gradient, but not always those of about 10%.", "At S1, S2, S3, S4, S5, S6, S7, S8, S9, S10, S11, S12, S13, S14, S15, S16, S17 and S18, a coarser mesh of k-points may change the gradient by up to a quarter, or by 0.04 × 10²¹ V/m² where it is small.", "Where the asymmetry is near 1, Vzz's sign and axis say little.", "The remaining notes are on the crystal's structure and ground state.", "The crystal's relaxation moved far from the starting structure.", "The ground state's Fermi level lies about 0.8 eV below a gap of about 0.5 eV, with 3 holes between them for every 29 atoms."]}, "run_times": {"this_property": ["r²SCAN+rVV10 single point with electric field gradients, 2 runs (29 atoms): 81 s (80 k-points) and 1.7 min (144 k-points) on 16 vCPUs (AMD EPYC).", "r²SCAN+rVV10 single point (29 atoms, 144 k-points): 2.4 min on 16 vCPUs (AMD EPYC).", "Together these used 88 vCPU-minutes."]}}